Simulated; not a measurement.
{"formula": "SbCl3", "space_group": "Pnma", "property": "band gap", "method": {"name": "HSE06, without phonons or spin–orbit coupling, but for the values that name the coupling", "program": "dft", "known_error": "In our tests on crystals of molecules or rare-gas atoms, HSE06's gap was 2 to 4.6 eV narrower than our G₀W₀'s and 3.8 narrower than one measured band gap, though 0.3 above one edge of absorption."}, "notes": ["HSE06's band edges were sought on its k-mesh, at points where the ground state's bands lie at or near their edges, and where its own levels pointed to a narrower gap. So a place that symmetry doesn't fix is usually taken from those bands, and is only rough.", "The change that spin–orbit coupling makes to the gap is from HSE06 made self-consistent with it.", "Coordinates of k are in the reciprocal axes of the conventional cell."], "values": {"band_gap_eV": 4.51, "gap_type": "indirect", "valence_top_at": "near k = (0, 0.44, 0)", "conduction_bottom_at": "Γ", "least_direct_gap_eV": 4.56, "least_direct_gap_at": "Γ", "band_gap_with_spin_orbit_eV": 4.44, "least_direct_gap_with_spin_orbit_eV": 4.49}, "structure": {"cell": {"a": 7.929, "b": 9.096, "c": 6.262}, "sites": [["Sb", "4c", 0.0197, 0.25, 0.0205], ["Cl", "4c", 0.4377, 0.25, 0.8438], ["Cl", "8d", 0.1792, 0.5652, 0.8687]], "relaxed_in": "r²SCAN+rVV10", "starting_structure": "a calculated one from the Materials Project"}, "ground_state": {"method": "r²SCAN+rVV10", "program": "dft", "energy_above_hull_meV_per_atom": 0, "band_gap_eV": 3.89, "band_gap_with_spin_orbit_eV": 3.81, "magnetic_order": "none"}, "run_times": {"this_property": ["HSE06 single point with band energies, 2 runs (16 atoms, 12 k-points): 17 s (bands at 1 k-point) and 19 s (bands at 8 k-points) on 16 vCPUs (Intel Xeon).", "HSE06+SOC single point with band energies (16 atoms, 12 k-points, bands at 1 k-point): 63 s on 32 vCPUs (Intel Xeon).", "Together these used 43 vCPU-minutes."]}}